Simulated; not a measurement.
{"formula": "LiSr2PtN2", "space_group": "Pmmm", "property": "plasma frequency and Fermi velocity", "method": {"name": "r²SCAN", "program": "The DFT code and BoltzTraP2 26.3.1", "known_error": "In our tests on 28 metals, its plasma frequencies missed the measured ones by 13% in the median and were mostly too high, most of all in the magnets Fe and FeSn, at 1.7 and 2.6 times the measured."}, "notes": ["BoltzTraP2 interpolated the bands from 765 irreducible k-points. The sums over the Fermi surface are at 300 K, without spin–orbit coupling. The plasma frequency is Drude's, unscreened. All electrons are taken to have one mean free path λ, which isn't calculated. Correlations that make electrons heavier are left out."], "caution": "Some of these results are doubtful; see the notes after them.", "structure": {"cell": {"a": 3.795, "b": 4.024, "c": 7.321}, "sites": [["Li", "1a", 0, 0, 0], ["Sr", "2t", 0.5, 0.5, 0.2454], ["Pt", "1c", 0, 0, 0.5], ["N", "1d", 0.5, 0, 0.5], ["N", "1e", 0, 0.5, 0]], "relaxed_in": "r²SCAN", "starting_structure": "a calculated one from the Open Quantum Materials Database"}, "values": {"plasma_frequency_eV": 3.77, "rms_fermi_velocity_1e5_m_per_s": 8.18, "resistivity_times_mean_free_path_1e-16_ohm_m2": 28.3, "lowest_plasma_frequency_eV": 0.45, "highest_plasma_frequency_eV": 6.47, "resistivity_times_mean_free_path_along_best_axis_1e-16_ohm_m2": 9.59, "resistivity_times_mean_free_path_along_worst_axis_1e-16_ohm_m2": null}, "ground_state": {"method": "r²SCAN", "program": "dft", "energy_above_hull_meV_per_atom": 0, "magnetic_order": "none"}, "notes_on_the_results": {"notes": ["The plasma frequency is 6.47 eV along a, 0.72 along b and 0.45 along c, with a root mean square of 3.77. On their own k-mesh, these sums have 0.15 states per eV and atom at the Fermi level.", "The resistivity times λ is 9.59 × 10⁻¹⁶ Ω m² along a, 753 along b and 1800 along c, with a harmonic mean of 28.3. A product of over 999 isn't given as a value, since it is only rough, and the k-mesh's noise can make it far too low.", "Its free electrons move almost only along one direction. Such a metal often opens a gap by a Peierls distortion, which needs a larger cell or less symmetry than the relaxation allows."]}, "run_times": {"this_property": ["r²SCAN single point with band energies (6 atoms, 392 k-points, bands at 132 k-points): 11 s on 4 vCPUs (Intel Xeon).", "r²SCAN single point with band energies, 4 runs (6 atoms, 392 k-points): from 7 s (bands at 315 k-points) to 10 s (bands at 765 k-points) on 16 vCPUs (Intel Xeon), summing to 33 s.", "BoltzTraP2, band interpolation and Boltzmann transport, 3 runs (6 atoms, 2 bands): from 3 s (132 irreducible k-points) to 5 s (765 irreducible k-points) on 4 vCPUs (AMD EPYC), summing to 11 s.", "Together these used 10 vCPU-minutes."]}}